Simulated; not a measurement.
{"formula": "C2H8N4O4Se", "space_group": "P-1", "property": "relaxed structure and formation energy", "method": {"name": "r²SCAN+rVV10", "program": "dft", "known_error": "On molecular and organic crystals with hydrogen in our tests, none with a Hubbard U, it put 14 formation energies 0.1 eV per atom below their measured enthalpies, and made volumes 5% too small, on average. Its competing phases and elements may have used any of our builds. Put on one zero, their energies agreed within 0.13 meV per atom in nine of ten, but about one magnetic run in fifty ended in another state."}, "notes": ["The hull is built from a list of measured and predicted phases of these elements, in the same method. Most of those were relaxed by a learned potential and then loosely by DFT, which in a few left the potential's cell as it was.", "The formation energy leaves out zero-point energy, which matters with so much hydrogen, and in our tests those of compounds rich in N–H bonds lay 0.06 to 0.19 eV per atom below their measured enthalpies.", "The cohesive energy is relative to free atoms, and not to free molecules.", "An organic compound can lie far above the hull and still keep, since its bonds change only over high barriers.", "The groups are judged by their atoms' distances, and leave out bonds to metals.", "A label such as C1 counts that element's sites, in the structure's order.", "The formation energy is relative to graphite, H₂ molecules, O₂ molecules, N₂ molecules and trigonal Se.", "Our list of phases has no other structure of this formula, so none was compared.", "In a crystal of molecules, the gap in r²SCAN+rVV10 was typically 35 to 45% narrower than by G₀W₀ in our tests."], "values": {"formation_energy_eV_per_atom": -0.603, "energy_above_hull_meV_per_atom": 121, "cohesive_energy_eV_per_atom": 4.15, "band_gap_eV": 4.74, "gap_is_direct": false, "least_direct_gap_eV": 4.91, "density_g_per_cm3": 2.18, "volume_Å3_per_atom": 9.26, "magnetic_order": "none", "covalent_groups_of_non_metals_per_formula_unit": {"C2H7N4O": 1, "HSeO3": 1}, "dimensions_of_bonding": 0, "is_polar": false, "nearest_neighbours_Å": {"H–N": 1.01, "H–O": 1.01, "C–O": 1.24, "C–N": 1.31, "O–Se": 1.67}, "neighbours": {"C1": "1 O at 1.24 Å and 2 N at 1.34 and 1.39 Å", "C2": "3 N (1 at 1.31, 1 at 1.33 and 1 at 1.36 Å)", "H1, H2, H3, H4 and H5": "1 N at 1.01 to 1.03 Å, facing 1 O at 1.77 to 1.93 Å (N–H···O 127 to 172°)", "H6": "1 O at 1.01 Å, facing 1 O at 1.63 Å (O–H···O 178°)", "H7 and H8": "1 N at 1.01 Å, facing 1 O at 2.01 to 2.22 Å (N–H···O 126 to 162°)", "O1": "1 C at 1.24 Å", "O2": "1 H at 1.63 Å (bonded to another atom) and 1 Se at 1.69 Å", "O3": "1 H at 1.01 Å and 1 Se at 1.79 Å", "O4": "1 Se at 1.67 Å", "N1, N2 and N4": "2 H at 1.01 to 1.02 Å (116 to 123° apart) and 1 C at 1.31 to 1.34 Å", "N3": "1 H at 1.03 Å and 2 C at 1.36 and 1.39 Å (C–N–C 124°)", "Se": "3 O (1 at 1.67, 1 at 1.69 and 1 at 1.79 Å) [SeO₃ trigonal pyramid]"}, "lowest_mixture_of_other_formulas": [{"formula": "NH4HCO3", "space_group": "Pccn", "share_of_atoms": 0.526, "formation_energy_eV_per_atom": -0.965, "structure_is_from": "the Materials Project"}, {"formula": "NH4CH2O2N", "space_group": "Ibam", "share_of_atoms": 0.289, "formation_energy_eV_per_atom": -0.731, "structure_is_from": "the Materials Project"}, {"formula": "N2", "space_group": "P4_2/mnm", "share_of_atoms": 0.105, "formation_energy_eV_per_atom": -0.047, "structure_is_from": "the Materials Project"}, {"formula": "Se", "share_of_atoms": 0.053}, {"formula": "C", "share_of_atoms": 0.026}], "energy_above_that_mixture_meV_per_atom": 121}, "measured": ["Measured at an unlisted temperature: a = 6.764 Å, b = 7.904 Å, c = 8.261 Å, α = 63.02°, β = 81.41° and γ = 72.20° (Ritchie and Harrison, Acta Crystallographica E, 2003; COD 2202353). The relaxed volume is 6.1% smaller. In the measured cell, the relaxed fractional coordinates put every atom but H within 0.11 Å of its measured place, and every H within 0.27 Å. A measured place of H is often rough, above all where it was found with X-rays, which hardly see H and put it too near the atom that it is bonded to.", "Measured: volume 9.86 Å³/atom (293 K, diffraction)."], "structure": {"cell": {"a": 6.687, "b": 7.603, "c": 8.024, "alpha": 65.36, "beta": 80.52, "gamma": 71.7}, "sites": [["C", "2i", 0.0351, 0.4467, 0.3062], ["C", "2i", 0.2218, 0.7299, 0.5057], ["H", "2i", 0.0536, 0.3229, 0.9461], ["H", "2i", 0.0573, 0.1592, 0.6138], ["H", "2i", 0.1439, 0.9614, 0.2638], ["H", "2i", 0.1993, 0.6307, 0.1287], ["H", "2i", 0.2798, 0.496, 0.7534], ["H", "2i", 0.3053, 0.0469, 0.934], ["H", "2i", 0.4781, 0.8246, 0.371], ["H", "2i", 0.5265, 0.6434, 0.5879], ["O", "2i", 0.1727, 0.3524, 0.4213], ["O", "2i", 0.2662, 0.138, 0.0918], ["O", "2i", 0.3245, 0.9926, 0.8356], ["O", "2i", 0.4839, 0.6448, 0.1182], ["N", "2i", 0.0654, 0.5877, 0.1427], ["N", "2i", 0.0911, 0.854, 0.3737], ["N", "2i", 0.1615, 0.5915, 0.663], ["N", "2i", 0.4194, 0.7386, 0.4914], ["Se", "2i", 0.46, 0.2315, 0.1028]], "relaxed_in": "r²SCAN+rVV10", "before_relaxation": {"source": "a measured one from the Crystallography Open Database", "space_group": "P-1", "cell": {"a": 6.764, "b": 7.904, "c": 8.261, "alpha": 63.02, "beta": 81.41, "gamma": 72.2}, "sites": [["C", "2i", 0.0415, 0.4399, 0.3131], ["C", "2i", 0.2143, 0.7331, 0.5024], ["H", "2i", 0.0334, 0.3503, 0.9224], ["H", "2i", 0.0406, 0.143, 0.6221], ["H", "2i", 0.1293, 0.9478, 0.2749], ["H", "2i", 0.1853, 0.6112, 0.1244], ["H", "2i", 0.2431, 0.5226, 0.743], ["H", "2i", 0.3113, 0.0448, 0.9274], ["H", "2i", 0.4543, 0.8237, 0.3974], ["H", "2i", 0.4931, 0.6526, 0.5797], ["O", "2i", 0.1792, 0.3406, 0.4263], ["O", "2i", 0.2742, 0.1347, 0.0863], ["O", "2i", 0.3235, 0.9808, 0.8476], ["O", "2i", 0.4942, 0.6345, 0.1198], ["N", "2i", 0.0675, 0.5838, 0.1529], ["N", "2i", 0.0864, 0.8605, 0.37], ["N", "2i", 0.1542, 0.5944, 0.6572], ["N", "2i", 0.4101, 0.7369, 0.4919], ["Se", "2i", 0.4614, 0.2288, 0.0962]]}}, "notes_on_the_results": {"notes": ["DFT reaches this structure both by itself and after a learned potential has taken the relaxation's first steps. No distortion of lower symmetry was looked for, except any that an order of spins or orbitals brings, so the crystal may be unstable against one.", "Its volume ends 6% smaller than in the measured structure from which it began. The calculation leaves out thermal and zero-point expansion.", "Through its 1 O and 2 N, C1 shares a corner with 1 C (C–N–C 124°). Through its 3 N, C2 shares a corner with 1 C (C–N–C 124°). Through its 3 O, Se shares no corner.", "The strongest bonds, judged by their lengths, form separate C₂H₇ON₄ and HSeO₃ groups, and the shortest contact between those is H–O at 1.63 Å. That joins two of one kind of part, and not parts of different kinds. Between atoms other than H it is O–O at 2.64 Å.", "The relaxed crystal is itself among the listed phases, and the Materials Project or the COD lists a sample in its space group.", "No moments survive from a start with parallel spins.", "The band gap is indirect, from the zone-boundary point k = (0, 0.5, 0.5) to a point near k = (0.44, 0.04, 0.13). The least direct gap lies at a point near k = (0.34, 0.45, 0.39). Here k is in the reciprocal axes of the conventional cell."]}, "run_times": {"relaxation_and_ground_state": ["The learned potential PET-MAD, first guess at the structure, which DFT may not use (38 atoms): 31 s on 4 vCPUs (AMD EPYC).", "r²SCAN+rVV10 single point, 2 runs (38 atoms, 36 k-points, spin-polarised): 11 to 13 s each on 16 vCPUs (AMD EPYC).", "r²SCAN+rVV10 relaxation, 4 runs (38 atoms): from 15 s (3×3×3 k-mesh, 8 steps) to 25 s (36 k-points, 12 steps) on 16 vCPUs (AMD EPYC), summing to 75 s.", "r²SCAN+rVV10 single point with band energies, 3 runs (38 atoms, 36 k-points): from 9 s (bands at 30 k-points) to 15 s (bands at 125 k-points) on 16 vCPUs (AMD EPYC), summing to 37 s.", "Together these used 38 vCPU-minutes."]}}